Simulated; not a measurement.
{"formula": "Ir5BeGa4", "space_group": "P4/mmm", "property": "plasma frequency and Fermi velocity", "method": {"name": "r²SCAN", "program": "The DFT code and BoltzTraP2 26.3.1", "known_error": "In our tests on 28 metals, its plasma frequencies missed the measured ones by 13% in the median and were mostly too high, most of all in the magnets Fe and FeSn, at 1.7 and 2.6 times the measured."}, "notes": ["BoltzTraP2 interpolated the bands from 387 irreducible k-points. The sums over the Fermi surface are at 300 K, without spin–orbit coupling. The plasma frequency is Drude's, unscreened. All electrons are taken to have one mean free path λ, which isn't calculated. Correlations that make electrons heavier are left out."], "values": {"plasma_frequency_eV": 4.99, "rms_fermi_velocity_1e5_m_per_s": 9.74, "resistivity_times_mean_free_path_1e-16_ohm_m2": 20.4, "lowest_plasma_frequency_eV": 4.46, "highest_plasma_frequency_eV": 5.24, "resistivity_times_mean_free_path_along_best_axis_1e-16_ohm_m2": 18.2, "resistivity_times_mean_free_path_along_worst_axis_1e-16_ohm_m2": 27.1}, "structure": {"cell": {"a": 2.979, "c": 14.926}, "sites": [["Ir", "1a", 0, 0, 0], ["Ir", "2g", 0, 0, 0.2047], ["Ir", "2g", 0, 0, 0.4087], ["Be", "1d", 0.5, 0.5, 0.5], ["Ga", "2h", 0.5, 0.5, 0.1034], ["Ga", "2h", 0.5, 0.5, 0.311]], "relaxed_in": "r²SCAN", "starting_structure": "a calculated one from the Alexandria database"}, "ground_state": {"method": "r²SCAN", "program": "dft", "energy_above_hull_meV_per_atom": 2, "magnetic_order": "none"}, "notes_on_the_results": {"notes": ["The plasma frequency is 5.24 eV in the ab plane and 4.46 along c, with a root mean square of 4.99. On their own k-mesh, these sums have 0.13 states per eV and atom at the Fermi level.", "The resistivity times λ is 18.2 × 10⁻¹⁶ Ω m² in the ab plane and 27.1 along c, with a harmonic mean of 20.4."]}, "run_times": {"this_property": ["r²SCAN single point with band energies (10 atoms, 507 k-points, bands at 70 k-points): 14 s on 4 vCPUs (Intel Xeon).", "r²SCAN single point with band energies, 4 runs (10 atoms, 507 k-points): from 13 s (bands at 156 k-points) to 20 s (bands at 387 k-points) on 16 vCPUs (Intel Xeon), summing to 66 s.", "BoltzTraP2, band interpolation and Boltzmann transport, 3 runs (10 atoms, 9 bands): from 10 s (70 irreducible k-points) to 11 s (387 irreducible k-points) on 4 vCPUs (AMD EPYC), summing to 32 s.", "Together these used 21 vCPU-minutes."]}}